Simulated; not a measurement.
{"formula": "PbY2O5", "space_group": "Pbam", "property": "spin–orbit splittings at the band edges", "method": {"name": "r²SCAN with spin–orbit coupling", "program": "dft", "known_error": "In our tests on 11 semiconductors with no atom heavier than tellurium, r²SCAN's split-off energies were typically 5% under the measured ones (in Carrier and Wei, arXiv:cond-mat/0403409), while its gaps are usually too narrow, and its spin splittings have had only one test against measurement (Sakano et al., arXiv:1205.3005)."}, "notes": ["The bands, and so the gap, were made self-consistent with spin–orbit coupling, with no atom moved.", "The crystal has an inversion, which with time reversal keeps every level twofold, so no band's spins are split.", "Coordinates of k are in the reciprocal axes of the conventional cell.", "The remaining notes are on the crystal's structure and ground state.", "The gap in r²SCAN is typically 20 to 30% too narrow, by our tests."], "structure": {"cell": {"a": 6.241, "b": 9.63, "c": 3.306}, "sites": [["Pb", "2a", 0, 0, 0], ["Y", "4h", 0.0255, 0.3312, 0.5], ["O", "2c", 0, 0.5, 0], ["O", "4g", 0.1753, 0.8016, 0], ["O", "4h", 0.1655, 0.0991, 0.5]], "relaxed_in": "r²SCAN", "starting_structure": "a calculated one from the Alexandria database"}, "values": {"r²SCAN_gap_without_the_coupling_eV": 1.49, "r²SCAN_gap_with_the_coupling_eV": 1.51, "valence_top_at": "zone-boundary point k = (0.5, 0.5, 0)", "conduction_bottom_at": "Γ", "valence_spin_splitting_meV": 0, "valence_spin_splitting_coefficient_α_eV_Å": 0, "conduction_spin_splitting_meV": 0, "conduction_spin_splitting_coefficient_α_eV_Å": 0}, "ground_state": {"method": "r²SCAN", "program": "dft", "energy_above_hull_meV_per_atom": 25, "magnetic_order": "none"}, "notes_on_the_results": {"notes": ["Without the coupling, neither edge is a threefold level that lies clear of the other bands, so no split-off energy is given."]}, "run_times": {"this_property": ["r²SCAN+SOC single point with band energies (16 atoms, 48 k-points, with a search for the band edges over many further k-points): 6 s on 16 vCPUs (AMD EPYC)."]}}